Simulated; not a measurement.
{"formula": "AgMg2InSe4", "space_group": "I-42m", "property": "point defect", "of": {"defect": "Sr on Ag's site"}, "method": {"name": "HSE06 supercell at one k-point, with the atoms held where r²SCAN+rVV10 left them after a search in PBEsol, and corrected for its size", "program": "VASP 6.6.1, with our DFT code for the band gap and the permittivities, and pydefect 0.10.1 for the correction", "known_error": "Twenty donors' levels were 0.13 eV from measured ones on average, but the eight deeper than 0.1 eV were 0.3 off and the worst 1.2."}, "notes": ["Charges from +1 to −1 were calculated, in a supercell of 48 atoms whose images lie 11.2 Å apart. There, at one mean-value k-point, away from Γ, VASP relaxed eight defect structures with PBEsol, and then, with r²SCAN+rVV10, the best at each charge that the defect held. A relaxation stops, often at its first step in the second functional, once it is predicted to gain under 4 meV more in the first or 8 meV in the second, and that gain is counted. One that runs out of steps may have up to 50 meV left. The size correction (after Kumagai and Oba) uses a static permittivity of 8.0 to 8.3 by axis.", "Only the nearest neighbours are listed, so longer bonds may be left out.", "A shallow level's depth isn't the hybrid's own, since the model takes its mass and permittivity from the study in r²SCAN.", "The remaining notes are on the crystal's structure and ground state.", "r²SCAN+rVV10 puts Cu's and Ag's filled d levels too high, so such a compound's gap is typically 0.6 to 1.1 eV too narrow, and can close."], "caution": "Some of these results are doubtful; see the notes after them.", "values": {"host_band_gap_eV": 2.21, "stable_charges": [1, 0], "transition_levels": [{"charges": "+1/0", "above_valence_band_eV": 2.18, "below_conduction_band_eV": 0.04, "kind": "shallow donor"}]}, "structure": {"cell": {"a": 6.051, "c": 11.708}, "sites": [["Ag", "2a", 0, 0, 0], ["Mg", "4d", 0, 0.5, 0.25], ["In", "2b", 0, 0, 0.5], ["Se", "8i", 0.2457, 0.2457, 0.371]], "relaxed_in": "r²SCAN+rVV10", "starting_structure": "a calculated one from the Alexandria database"}, "ground_state": {"method": "r²SCAN+rVV10", "program": "our DFT code", "energy_above_hull_meV_per_atom": 17, "magnetic_order": "none"}, "notes_on_the_results": {"notes": ["VASP then ran HSE06 on two of the defect's structures and on the perfect cell, with the atoms held. Those are the states that were stable in r²SCAN or might become so, and the hybrid hasn't tested any other charge. The valence-band top is the perfect cell's highest level, moved by r²SCAN's step from its k-point to the true top, and the gap of 2.2 eV is HSE06's by our DFT code.", "As the Fermi level rises through the gap, the defect's charge goes from +1 to 0. (+1/0) is shallow: no deeper state of its electron was found, and a hydrogen-like model with a calculated band mass of 0.18 free-electron masses binds it by roughly 0.037 eV. No negative state was found to be stable in the gap.", "Counting from the valence-band top, the study from r²SCAN+rVV10's energies, in the same gap, has (+1/0) shallow, about 0.037 eV from the conduction-band bottom by a hydrogen-like model.", "At a charge of +1, it has 4 Se at 2.91 Å, where Ag had 4 Se at 2.65 Å.", "In HSE06 some of the charge is in a band at a charge of 0, so that state is left out.", "At a charge of −1 the extra electrons spread widely from each of the search's usual starting structures that settled in PBEsol, whose conduction band lies too low. So three distorted starting structures were relaxed again at a k-point where that band lies 0.46 eV higher. The lowest structure that kept those electrons localised was relaxed in r²SCAN+rVV10 at the usual k-point, and kept them there too.", "These further numbers aren't settled. A state at a charge of 0 isn't counted, since some of the charge is in a band. If it is counted, then by HSE06's own states, at +1 and 0, (+1/0) lies 0.60 eV inside the conduction band. The energy of so spread an electron depends on the cell. At its one k-point, the perfect crystal's lowest empty level lies 0.88 eV above the conduction-band bottom, and the electron gains up to 0.10 eV by exchange with itself."]}, "run_times": {"this_property": ["Our DFT code, r²SCAN single point, 2 runs (8 atoms): 8 s (75 k-points) and 13 s (200 k-points) on 4 vCPUs (AMD EPYC).", "Our DFT code, r²SCAN single point with band energies, 3 runs (8 atoms): from 8 s (75 k-points, bands at 3 k-points) to 15 s (75 k-points, bands at 49 k-points) on 4 vCPUs (AMD EPYC), summing to 34 s.", "Our DFT code, HSE06 single point (8 atoms, 75 k-points): 34 s on 16 vCPUs (AMD EPYC).", "Our DFT code, r²SCAN DFPT Γ-point phonons, permittivity and Born charges with their ground state (8 atoms, 75 k-points, further k-points of its own for the field's response): 42 s on 16 vCPUs (AMD EPYC).", "pydefect, finite-size charge corrections, 15 runs: 2 to 3 s each on 4 vCPUs, summing to 39 s.", "Its runs, timed or not, include those on the perfect crystal, and the semilocal search for the defect's structures."]}}